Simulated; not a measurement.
{"formula": "Sr2IrPt3Ga4", "space_group": "P-4m2", "property": "Mössbauer parameters", "of": {"nucleus": "193Ir"}, "method": {"name": "r²SCAN", "program": "dft", "known_error": "These runs use's own PAW data, which differ from the ground state's."}, "notes": ["Spin–orbit coupling is left out, which can move the gradients at and beside Ir and Pt. In our tests it moved some heavy elements' by next to nothing, and Bi's in Bi₂Se₃ by over half."], "values": {"sites": {"Ir": {"isomer_shift_mm_per_s": -0.29, "quadrupole_splitting_mm_per_s": 2.2, "Vzz_1e21_V_per_m2": 14.3, "asymmetry": 0, "Vzz_axis": "along c"}}}, "structure": {"cell": {"a": 4.319, "c": 10.417}, "sites": [["Sr", "2g", 0, 0.5, 0.2449], ["Ir", "1a", 0, 0, 0], ["Pt", "1b", 0.5, 0.5, 0], ["Pt", "2g", 0, 0.5, 0.6304], ["Ga", "1c", 0.5, 0.5, 0.5], ["Ga", "1d", 0, 0, 0.5], ["Ga", "2g", 0, 0.5, 0.8756]], "relaxed_in": "r²SCAN", "starting_structure": "a calculated one from the Alexandria database"}, "ground_state": {"method": "r²SCAN", "program": "dft", "energy_above_hull_meV_per_atom": 0, "magnetic_order": "none"}, "notes_on_the_results": {"notes": ["The parameters are for atoms at rest. Velocities are for the γ ray of 73 keV. The splitting has the sign of eQVzz, for the ground level's tabulated quadrupole moment Q of +751 mb (Stone, IAEA, INDC(NDS)-0833, 2021).", "By Löwdin's projections in the DFT code, Ir's d orbitals hold 8.14 electrons, and dxy + dx²−y² − (dxz + dyz)/2 − dz² is −0.21, with z along the axis of Vzz. These counts move charge from anions to cations, so they compare only between sites with like neighbours, and to about 0.03 electron. A positive imbalance makes Vzz more positive, but uneven p orbitals, which aren't counted, often outweigh it.", "The isomer shift is against Ir metal, from the density at the nucleus by a straight line that is fitted to the measured shifts of 7 sites. So few sites make the known error itself unsure, and five of them are complex ions, which we calculated in salts of our own choice."]}, "run_times": {"this_property": ["r²SCAN single point with electric field gradients (10 atoms, 2,000 k-points): 2.8 min on 4 vCPUs (Intel Xeon).", "r²SCAN single point with electric field gradients on a coarser k-mesh as a check (10 atoms, 968 k-points): 50 s on 4 vCPUs (Intel Xeon).", "r²SCAN single point (10 atoms, 432 k-points): 35 s on 4 vCPUs (AMD EPYC).", "Together these used 17 vCPU-minutes."]}}